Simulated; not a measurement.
{"formula": "Na2UO4", "space_group": "Pbca", "property": "band gap", "method": {"name": "HSE06, without phonons or spin–orbit coupling, but for the values that name the coupling", "program": "dft", "known_error": "In our three tests on gaps that end in an empty f level, HSE06 without spin–orbit coupling lay 0 to 1.1 eV above the measured optical gap."}, "notes": ["HSE06's band edges were sought on its k-mesh, at points where the ground state's bands lie at or near their edges, and where its own levels pointed to a narrower gap. So a place that symmetry doesn't fix is usually taken from those bands, and is only rough.", "The change that spin–orbit coupling makes to the gap is from HSE06 made self-consistent with it.", "Coordinates of k are in the reciprocal axes of the conventional cell.", "The remaining notes are on the crystal's structure and ground state.", "A real form can lie above another if it is made at high pressure or temperature. DFT can also misrank two forms, as r²SCAN puts rutile above anatase, and hcp Co above bcc."], "caution": "The crystal's structure or ground state is in some doubt; see the notes after the results.", "values": {"band_gap_eV": 4.04, "gap_type": "indirect", "valence_top_at": "near k = (0, 0.21, 0)", "conduction_bottom_at": "Γ", "least_direct_gap_eV": 4.08, "least_direct_gap_at": "near k = (0, 0.21, 0)", "band_gap_with_spin_orbit_eV": 3.48, "gap_type_with_spin_orbit": "direct, or nearly so", "least_direct_gap_with_spin_orbit_eV": 3.48}, "structure": {"cell": {"a": 5.772, "b": 5.962, "c": 11.674}, "sites": [["Na", "8c", 0.0042, 0.0585, 0.3349], ["U", "4a", 0, 0, 0], ["O", "8c", 0.1141, 0.5401, 0.653], ["O", "8c", 0.2017, 0.7076, 0.9507]], "relaxed_in": "r²SCAN", "starting_structure": "a calculated one from the Materials Project"}, "ground_state": {"method": "r²SCAN", "program": "dft", "energy_above_hull_meV_per_atom": 18, "band_gap_eV": 2.34, "band_gap_with_spin_orbit_eV": 1.91, "magnetic_order": "none"}, "notes_on_the_results": {"notes": ["At their nearest, the two edges' k-points lie 0.22 Å⁻¹ apart.", "The remaining notes are on the crystal's structure and ground state.", "The crystal lies 18 meV per atom above another structure of this formula, one from the Materials Project in space group Pbam."]}, "run_times": {"this_property": ["HSE06 single point with band energies, 2 runs (28 atoms): 41 s (8 k-points, bands at 1 k-point) and 4.4 min (24 k-points, bands at 6 k-points) on 16 vCPUs (AMD EPYC).", "HSE06+SOC single point with band energies (28 atoms, 8 k-points, bands at 1 k-point): 3.3 min on 32 vCPUs (AMD EPYC).", "Together these used 3.1 vCPU-hours."]}}